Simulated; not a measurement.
{"formula": "Cu2CoSnS4", "space_group": "I-42m", "property": "the optical frequencies, with the atoms that move in each", "method": {"name": "lattice dynamics at Γ, starting from the crystal as relaxed in vdW-DF2", "program": "VASP 6.6.1", "run_in": "vdW-DF2", "as_run": ["VASP calculated the vibrations at Γ from displacements in vdW-DF2, for the relaxed crystal, in its magnetic order and averaged over that order's domains."], "in_general": "The harmonic frequencies at the zone centre of the primitive cell are calculated in the ground state's own method and magnetic order, for a metal or an insulator. They leave out the longitudinal shift, anharmonicity and the rest of the zone, so they can't show that a crystal is stable. Against 15 or more crystals' measurements, r²SCAN's and HSE06's highest frequency was typically 2 or 3% off, more if soft. Our DFT code gives the force constants, or VASP the forces on displaced atoms, from which our own scripts take them. The scripts impose the crystal's symmetry and the acoustic sum rule, and find the modes.", "caveats": ["The ground state's runs didn't search the filling of the open d or f shell, so a state of lower energy, perhaps with a gap, may have been missed."]}, "notes": ["VASP calculated the vibrations at Γ from displacements in vdW-DF2, for the relaxed crystal, in its magnetic order and averaged over that order's domains."], "structure": {"cell": {"a": 5.586, "c": 11.112}, "sites": [["Cu", "4d", 0, 0.5, 0.25], ["Co", "2a", 0, 0, 0], ["Sn", "2b", 0, 0, 0.5], ["S", "8i", 0.2323, 0.2323, 0.1301]], "relaxed_in": "vdW-DF2", "starting_structure": "a measured one from the Crystallography Open Database"}, "values": {"lowest_optical_vibration_at_Γ_in_cm⁻¹": 71, "highest_vibration_at_Γ_without_the_longitudinal_shift_in_cm⁻¹": 280}, "notes_on_the_results": {"notes": ["Optical vibrations at Γ in cm⁻¹, each with the element that has the largest share of its kinetic energy: 71 (94% Cu), 74 (×2, 53% Cu), 96 (×2, 73% Cu), 101 (49% Sn), 133 (69% Cu), 146 (×2, 38% Co), 208 (×2, 76% S), 211 (100% S), 237 (100% S), 259 (×2, 81% S), 260 (94% S), 265 (55% S), 267 (×2, 80% S), 269 (100% S), 280 (86% S). In a polar crystal these are the transverse frequencies.", "Each element's frequency in cm⁻¹, if one of its atoms moved in every primitive cell, all in step, with the other atoms held, as a root mean square over sites and directions: Cu 106, Co 170, Sn 138 and S 232. The root mean square of all the frequencies at Γ, with the three acoustic ones as zero, is 189 cm⁻¹."]}, "run_times": {"this_calculation": ["VASP, vdW-DF2 forces in one displaced cell for Γ phonons, 26 runs (16 atoms, 288 k-points, spin-polarised): 34 to 72 min each on 16 vCPUs, summing to 21 h."]}}